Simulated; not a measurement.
{"formula": "YFeAl", "space_group": "Amm2", "property": "magnetic moments under pressure", "method": {"name": "r²SCAN, from cells of slightly less and more volume with the shape and atoms relaxed, at 0 K", "program": "dft", "known_error": "In our tests of r²SCAN on three strongly magnetic metals, the net moment's fall with pressure was within 12% of the measured one in two of them, but three times too small in YFe₂, and in 29 crystals whose d ln m/d ln V was 1 or more, another meta-GGA found no magnetic order in half, and typically differed by a factor of two in the rest."}, "notes": ["The remaining notes are on the crystal's structure and ground state.", "r²SCAN puts the magnetic metals Cr, Fe and Co too low in energy beside many of their compounds, so one that has been made can seem unstable, most of all where that element is among its competing phases.", "r²SCAN can give a metal moments that are too large, or that the real one lacks, and can choose the wrong order."], "values": {"log_moment_slope_with_log_volume": 0.93, "hydrostatic_bulk_modulus_GPa": 82.9}, "structure": {"cell": {"a": 8.786, "b": 5.437, "c": 9.329}, "sites": [["Y", "4c", 0.1769, 0, 0], ["Y", "4c", 0.3054, 0, 0.3349], ["Fe", "2a", 0, 0, 0.4947], ["Fe", "2b", 0.5, 0, 0.8303], ["Fe", "4d", 0, 0.2341, 0.2592], ["Al", "4c", 0.2384, 0, 0.6717], ["Al", "4e", 0.5, 0.2459, 0.0798]], "relaxed_in": "r²SCAN", "starting_structure": "a calculated one from the Alexandria database"}, "ground_state": {"method": "r²SCAN", "program": "dft", "energy_above_hull_meV_per_atom": 50, "magnetic_order": "ferrimagnetic"}, "notes_on_the_results": {"notes": ["With 2% less and more volume (steps of 0.02 in ln V), and the shape and atoms relaxed, in the same magnetic order, the pressure changes by +1.72 and −1.59 GPa, which is a bulk modulus of 82.9 GPa. Each 1% of volume changes a by 0.34%, b by 0.34% and c by 0.33%.", "The integral of the spin density's size, which is 1.17 μB per atom, changes by −1.88% when squeezed and by +1.84% when stretched, so d ln m/d ln V is 0.93. The net moment changes by −0.003 and +0.006 μB per formula unit.", "The remaining notes are on the crystal's structure and ground state.", "Another structure of this formula, one from the Materials Project in space group Amm2 too but with its atoms arranged differently, lies 18 meV per atom below the crystal."]}, "run_times": {"this_property": ["r²SCAN relaxation in a fixed cell, 6 runs (12 atoms, 500 k-points, spin-polarised): from 85 s to 2.2 min (both of those: 2 steps) on 16 vCPUs (Intel Xeon), summing to 11 min."]}}